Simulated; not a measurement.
{"formula": "Tl2MgCdBr6", "space_group": "R-3", "property": "refractive index and optical absorption", "method": {"name": "r²SCAN+rVV10 by independent particles, moved to HSE06's gap, without excitons, local fields, phonons or spin–orbit coupling", "program": "dft", "known_error": "In our tests on 54 crystals with direct gaps over 1.2 eV, it missed the refractive index measured below the gap by 3% on average, while Abbe numbers were about a quarter too high, and absorption near the edge was often only half the measured."}, "notes": ["If p, d or f levels of Tl form a band edge, spin–orbit coupling mixes them, which can brighten a weak or forbidden transition, though not one that parity forbids.", "The onsets share the error of HSE06's gap. In our tests on 150 semiconductors to which it gave 1 to 4 eV, HSE06 missed the measured gap by 0.3 eV on average, and was up to about 1 eV too narrow in ionic ones.", "In our tests on five halides of Tl or Pb, HSE06's gap with the coupling was 0.4 to 1.0 eV narrower than the measured one.", "The remaining notes are on the crystal's structure and ground state.", "Without spin–orbit coupling, the gap in r²SCAN+rVV10 of a halide of Tl or Pb is typically about 10% too narrow."], "caution": "Some of these results are doubtful; see the notes after them.", "values": {"refractive_index_at_long_wavelengths": 2.05, "electronic_permittivity": 4.22, "refractive_index_at_589_nm": 2.12, "refractive_index_at_589_nm_by_polarisation": {"across c": 2.14, "along c": 2.1}, "birefringence_at_long_wavelengths": 0.039, "birefringence_at_589_nm": 0.043, "abbe_number": 20, "onset_of_direct_absorption_at_1_per_μm_eV": 3.66, "onset_above_band_gap_eV": 0.4, "onset_of_direct_absorption_at_10_per_μm_eV": 4.79, "direct_absorption_at_589_nm_per_μm": 0, "efficiency_of_an_ideal_solar_cell_0.5_μm_thick_by_direct_absorption_percent": 0.6}, "structure": {"cell": {"a": 7.588, "c": 17.92}, "sites": [["Tl", "6c", 0, 0, 0.2473], ["Mg", "3a", 0, 0, 0], ["Cd", "3b", 0, 0, 0.5], ["Br", "18f", 0.0079, 0.4357, 0.7494]], "relaxed_in": "r²SCAN+rVV10", "starting_structure": "a calculated one from the Alexandria database"}, "ground_state": {"method": "r²SCAN+rVV10", "program": "dft", "energy_above_hull_meV_per_atom": 53, "magnetic_order": "none"}, "notes_on_the_results": {"notes": ["Every transition is moved up by 0.55 eV, which makes the least direct gap 3.63 eV, as in HSE06. The band gap in HSE06 is 3.25 eV, and without phonons nothing is absorbed between the two.", "The transition across r²SCAN+rVV10's least direct gap, at Γ, is forbidden or nearly so: its Kane energy 2|p|²/m is under 0.01 eV. The first transition at that point whose mean Kane energy is 1 eV or more lies 0.25 eV higher.", "The polarisations' onsets lie close together: their spread, from where one reaches 1 per μm to where all do, is 0.01 eV.", "Up to 11 eV, the mean ε₂, smoothed by 0.1 eV, has peaks of 7.6 at 6.4 eV and 4.9 at 10.1 eV.", "Spin–orbit coupling, which is left out, narrows the least direct gap by 0.09 eV, and may move the onsets by as much.", "The remaining notes are on the crystal's structure and ground state.", "The crystal's relaxation began in space group R3 with 10 atoms in the primitive cell, and ended within 0.03 Å of the higher symmetry of space group R-3."]}, "run_times": {"this_property": ["HSE06 single point with band energies (10 atoms, 3×3×3 k-mesh, bands at 4 k-points): 21 s on 16 vCPUs (Intel Xeon).", "r²SCAN+rVV10 single point with independent-particle optics (10 atoms, 4×4×4 k-mesh, 102 bands, k·p interpolation between the k-points): 44 s on 4 vCPUs (Intel Xeon).", "r²SCAN+rVV10 single point with independent-particle optics (10 atoms, 4×4×4 k-mesh, 1 k-point for the optics, 23 empty bands): 39 s on 4 vCPUs (Intel Xeon).", "Together these used 11 vCPU-minutes."]}}